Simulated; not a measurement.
{"formula": "CaMn2P2", "space_group": "I4/mmm", "property": "magnetic ground state among collinear orders", "method": {"name": "r²SCAN", "program": "dft", "known_error": "On insulators without a U in our tests, it told rightly whether a magnet has a net moment or is an antiferromagnet in 124 of 135, missed measured ordered moments by 0.4 μB on average, and gave an order to 9 of 22 that really have none. Its competing phases and elements may have used any of our builds. Put on one zero, their energies agreed within 0.13 meV per atom in nine of ten, but about one magnetic run in fifty ended in another state."}, "notes": ["The moments are spins alone, and a site's is that within a sphere whose radius is about 0.4 of its atom's shortest bond."], "caution": "Some of these results are doubtful; see the notes after them.", "values": {"magnetic_order": "antiferromagnetic", "kind_of_order_is_decided_in_this_method": true, "net_moment_μB_per_formula_unit": 0.0, "site_moments_μB": {"Mn": [3.52, -3.52]}, "list_of_orders": [{"order": "the ground state's order (spins opposed in all of the Mn–Mn pairs at 2.76 Å and all at 6.02 Å)", "energy_meV_per_magnetic_atom": -412}, {"order": "spins opposed in all of the Mn–Mn pairs at 2.76 Å and none at 6.02 Å", "energy_meV_per_magnetic_atom": -360}, {"order": "spins opposed in half of the Mn–Mn pairs at 2.76 Å and all at 6.02 Å", "energy_meV_per_magnetic_atom": -291}, {"order": "spins opposed in half of the Mn–Mn pairs at 2.76 Å and none at 6.02 Å", "energy_meV_per_magnetic_atom": -263}, {"order": "parallel spins", "energy_meV_per_magnetic_atom": 0}]}, "structure": {"cell": {"a": 3.898, "c": 12.03}, "sites": [["Ca", "2a", 0, 0, 0], ["Mn", "4d", 0, 0.5, 0.25], ["P", "4e", 0, 0, 0.3664]], "relaxed_in": "r²SCAN", "starting_structure": "a calculated one from the Open Quantum Materials Database"}, "ground_state": {"method": "r²SCAN", "program": "dft", "energy_above_hull_meV_per_atom": 68}, "notes_on_the_results": {"notes": ["By their coarse meshes of k-points, the list's energies can be several meV off.", "In a separate calculation of its elastic constants at 0 K, a strain lowered the structure's energy, so it came out mechanically unstable. These values are for it undistorted.", "The crystal lies 68 meV per atom above another structure of this formula, one from the Materials Project in space group P-3m1.", "Spins are opposed in all of the Mn–Mn pairs at 2.76 Å and in none at 3.90 Å. The spins form alternating (101) layers, 1.9 Å apart.", "This is the lowest state found from 27 collinear starts. The list's distances and energies, per Mn, are from rougher runs with fewer k-points, on one structure close to the final one. With the two compared states relaxed and with the full k-points, this state lies 320 meV per Mn below parallel spins. The list leaves out further states, from +9.4 up.", "Calculated moments can open a gap as narrow as this crystal's in one that is really a metal, as r²SCAN's do in TaSe₂, though a real gap may also be wider."]}}